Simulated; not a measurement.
{"formula": "La2IrInC", "space_group": "P4/mmm", "property": "plasma frequency and Fermi velocity", "method": {"name": "r²SCAN", "program": "The DFT code and BoltzTraP2 26.3.1", "known_error": "In our tests on 28 metals, its plasma frequencies missed the measured ones by 13% in the median and were mostly too high, most of all in the magnets Fe and FeSn, at 1.7 and 2.6 times the measured."}, "notes": ["BoltzTraP2 interpolated the bands from 420 irreducible k-points. The sums over the Fermi surface are at 300 K, without spin–orbit coupling. The plasma frequency is Drude's, unscreened. All electrons are taken to have one mean free path λ, which isn't calculated. Correlations that make electrons heavier are left out."], "values": {"plasma_frequency_eV": 4.67, "rms_fermi_velocity_1e5_m_per_s": 5.71, "resistivity_times_mean_free_path_1e-16_ohm_m2": 13.8, "lowest_plasma_frequency_eV": 4.4, "highest_plasma_frequency_eV": 5.18, "resistivity_times_mean_free_path_along_best_axis_1e-16_ohm_m2": 11.2, "resistivity_times_mean_free_path_along_worst_axis_1e-16_ohm_m2": 15.7}, "structure": {"cell": {"a": 5.499, "c": 3.885}, "sites": [["La", "2e", 0, 0.5, 0.5], ["Ir", "1a", 0, 0, 0], ["In", "1c", 0.5, 0.5, 0], ["C", "1b", 0, 0, 0.5]], "relaxed_in": "r²SCAN", "starting_structure": "a calculated one from the Alexandria database"}, "ground_state": {"method": "r²SCAN", "program": "dft", "energy_above_hull_meV_per_atom": 83, "magnetic_order": "none"}, "notes_on_the_results": {"notes": ["The plasma frequency is 4.40 eV in the ab plane and 5.18 along c, with a root mean square of 4.67. On their own k-mesh, these sums have 0.60 states per eV and atom at the Fermi level.", "The resistivity times λ is 15.7 × 10⁻¹⁶ Ω m² in the ab plane and 11.2 along c, with a harmonic mean of 13.8."]}, "run_times": {"this_property": ["r²SCAN single point with band energies, 4 runs (5 atoms, 350 k-points): from 10 s (bands at 70 k-points) to 15 s (bands at 320 k-points) on 4 vCPUs (AMD EPYC), summing to 52 s.", "r²SCAN single point with band energies (5 atoms, 350 k-points, bands at 420 k-points): 6 s on 16 vCPUs (AMD EPYC).", "BoltzTraP2, band interpolation and Boltzmann transport, 3 runs (5 atoms): from 7 s (4 bands, 70 irreducible k-points) to 9 s (5 bands, 420 irreducible k-points) on 4 vCPUs (Intel Xeon), summing to 24 s.", "Together these used 6.7 vCPU-minutes."]}}